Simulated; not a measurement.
{"subject": "Diffusion of one Os adatom on Rh(110)", "series": ["Adatoms on Rh(110), in which the adatom changes", "Os adatoms on metals' fcc (110) faces, in which the substrate's metal changes"], "substrate": "The cell has Rh₈₄ and one adatom, in 10.69 × 11.34 Å at 90°, and is 23.5 Å high. It was cut from the fcc crystal (a = 3.780 Å in PBEsol), with close-packed rows along x, and its lowest 36 atoms are held. The clean slab was relaxed in each semilocal method, also from one random shake, which found nothing lower by over 0.02 eV. No other reconstruction was tried, whatever the real face does.", "method": {"PBEsol": "Plane-wave PAW in the DFT code, with a cutoff of 420 eV (the middle of a smooth one), 3 × 3 k-points centred on Γ, Gaussian smearing of 0.15 eV extrapolated to zero, and a dipole correction. Spin is collinear, with a free moment. Each site and saddle is converged to 0.03 eV/Å on DFT's own forces, and each saddle's DFT curvature along its path is negative or nearly zero, unless a doubt says otherwise. Forces had an SCF tolerance of 1e-6 eV an atom, which is looser than the default. Each energy had the default, and the program's search for lower electronic states. In a magnetic slab that search keeps the order of the slab's moments.", "r²SCAN+rVV10": "Converged in the same way at its own lattice constant (+0.2%), with a cutoff of 570 eV. Its points began at PBEsol's, and it had no search of its own for other sites or paths.", "RPBE": "Converged in the same way at its own lattice constant (+1.9%), with a cutoff of 420 eV. Its points began at PBEsol's, and it had no search of its own for other sites or paths.", "search": "The learned potential PET-MAD-S v1.6.0, corrected to this case's 21 PBEsol points, proposed the structures. From 7 unlike places it found 1 site and traced 2 paths between sites, and 2 exchanges with one surface atom, of which DFT followed the lowest if it came within about 0.6 eV of the hops. Every energy here is DFT's, but which sites a saddle joins, and the stability of each point in other directions, rest on that corrected potential.", "left_out": "The energies have no zero-point or thermal part, and no spin–orbit coupling. The cell is neutral, and the surface has no defects but those named."}, "known_errors": ["Against 87 measured barriers on flat faces, mostly of metals, r²SCAN+rVV10's median error is 26% (0.08 eV), more often too high than too low, which misses our mark of 20%. Between cases that share an adatom or a substrate and differ by over 0.1 eV, it has the right order in 169 of 186 pairs, with a mean error of 47% of the mean difference. The measurements have errors too, and those of different laboratories sometimes differ severalfold. On the 67 that all three have, the median errors are 25% in r²SCAN+rVV10, 26% in PBEsol and 19% in RPBE.", "Against 26 measured adsorption energies of metal atoms, nearly all on metals, r²SCAN+rVV10's median error is 26% (0.53 eV; always guessing the measured median gives 15%), and it binds too strongly in 21. That misses our mark of 10%.", "A harder search from other starts, begun on another potential, was made for 24 random cases of this sort. It changed none of 31 barriers by over 0.03 eV, and 2 more had a value in only one of the searches. Rearranged structures are only met by chance, and it met one over 0.1 eV below the usual search's lowest in 1 of those cases. In one its lowest site was 1.6 eV (20%) higher.", "In 15 random cases on flat metals, two more layers with a finer k-mesh and more vacuum changed barriers by a mean of 0.01 eV (2% of their mean size) and at most 0.03 eV, and adsorption energies by a mean of 0.04 eV (1% or less of their mean size) and at most 0.14 eV. In 1 case the larger cell gave no barrier. In one more the two cells' lowest sites were unlike structures, 2.8 eV apart.", "In 11 random cases on flat metals, a wider cell changed barriers by a mean of 0.01 eV (3% of their mean size) and at most 0.07 eV, and adsorption energies by a mean of 0.04 eV (1% of their mean size) and at most 0.11 eV. In one more the two cells' lowest sites were unlike structures, 1.1 eV apart."], "meanings": "An adsorption energy is from the clean slab and the free atom, and is negative where the atom binds. A barrier for hopping is the highest saddle on the lowest route that was found from the adatom's lowest site to a copy of it, less that site's energy. A structure counts as rearranged, and not as a site, if an atom of the slab has left its place, or if the adatom lies over 2 Å below where it would touch the slab from above (by covalent radii). In an exchange the adatom takes a surface atom's place, and that atom becomes the adatom. Its barrier also counts from the lowest site.", "doubts": ["Some of these results are doubtful; see the notes after them."], "energies_eV": {"barrier for hopping, in the easiest direction": {"PBEsol": 0.694, "r²SCAN+rVV10": 0.585, "RPBE": 0.597}, "barrier for hopping, in any other direction": {"PBEsol": 2.205, "r²SCAN+rVV10": 1.95, "RPBE": 1.809}, "barrier for exchange with a surface atom": {"PBEsol": 0.659, "r²SCAN+rVV10": 0.543, "RPBE": 0.562}, "adsorption energy": {"PBEsol": -7.575, "r²SCAN+rVV10": -6.548, "RPBE": -5.834}}, "agreement_between_methods": ["The barrier for hopping spans 0.109 eV among these 3 methods, or 17% of their mean size.", "The adsorption energy spans 1.741 eV among these 3 methods, or 26% of their mean size.", "Of the easiest hop and exchange, exchange is lower in PBEsol, r²SCAN+rVV10 and RPBE.", "They agree on the sign of each energy that more than one of them gives."], "rates_per_second": {"about": "At 25, 100, 250 and 400 °C, for crossing one copy of that saddle from the site that its barrier counts from, by transition-state theory with no tunnelling or recrossing. Every method takes PBEsol's prefactors, which treat the adatom alone, on a held slab, as a quantum harmonic oscillator. The prefactors haven't been checked against measurements, and an error of 0.1 eV in a barrier changes a rate 49-fold at 25 °C and 5.6-fold at 400 °C.", "hopping, in the easiest direction": {"prefactor": "1.5e12, 1.5e12, 1.5e12, 1.5e12 (from vibrations of 2.1, 3.1 and 4.9 THz at the site, and 4.2 and 5.0 THz across the saddle)", "PBEsol": "2.8e0, 6.4e2, 3.1e5, 9.7e6", "r²SCAN+rVV10": "2.0e2, 1.9e4, 3.5e6, 6.3e7", "RPBE": "1.2e2, 1.3e4, 2.7e6, 5.1e7", "fastest_over_slowest": "70, 30, 11, 6.5"}, "hopping, in any other direction": {"prefactor": "1.5e12, 1.5e12, 1.5e12, 1.5e12 (from vibrations of 2.1, 3.1 and 4.9 THz at the site, and 4.0 and 5.3 THz across the saddle)", "PBEsol": "8.1e-26, 2.5e-18, 8.7e-10, 4.7e-5", "r²SCAN+rVV10": "1.7e-21, 7.0e-15, 2.5e-7, 3.8e-3", "RPBE": "4.0e-19, 5.6e-13, 5.7e-6, 4.3e-2", "fastest_over_slowest": "4.9e6, 2.2e5, 6.5e3, 9.2e2"}, "exchange with a surface atom": {"prefactor": "1.5e12, 1.5e12, 1.5e12, 1.5e12 (assumed to be that for hopping in the easiest direction, so these rates may be tenfold off or more)", "PBEsol": "1.1e1, 1.9e3, 6.8e5, 1.8e7", "r²SCAN+rVV10": "1.0e3, 7.0e4, 8.9e6, 1.3e8", "RPBE": "4.8e2, 3.9e4, 5.8e6, 9.4e7", "fastest_over_slowest": "91, 37, 13, 7.4"}}, "routes_in_PBEsol": {"barrier for hopping, in the easiest direction": "The route runs along the close-packed rows. On the corrected potential the route has 1 move, of 2.7 Å, and advances by (2.7, 0.0) Å.", "barrier for hopping, in any other direction": "The route runs across the close-packed rows. On the corrected potential the route has 1 move, of 3.8 Å, and advances by (0.0, -3.8) Å.", "barrier for exchange with a surface atom": "On the corrected potential the Rh atom that is pushed out ends 4.4 Å from where the adatom was, across the close-packed rows."}, "sites_and_saddles_in_PBEsol": {"lowest site": {"place": "a hollow of the trough", "nearest_neighbours_A": "1 Rh at 2.45, 4 Rh at 2.49", "height_over_the_clean_slab's_outermost_atom_A": 1.15, "most_displaced_atom_of_the_slab": "Rh, by 0.14 Å", "adatom's_Bader_charge_e": 0.04, "adatom's_Hirshfeld_moment_muB": 0.0, "change_in_the_work_function_eV": 0.01, "atoms_around_the_adatom_A": "Os 0.00 0.00 0.00; Rh 0.00 0.00 -2.45; Rh -1.36 1.79 -1.05; Rh -1.36 -1.79 -1.05; Rh 1.37 1.79 -1.05; Rh 1.36 -1.79 -1.05; Rh -2.70 0.00 -2.37; Rh 2.70 0.00 -2.37"}, "saddle of the hop in the easiest direction": {"energy_over_the_lowest_site_eV": 0.694, "place": "a long bridge, in the trough", "nearest_neighbours_A": "1 Rh at 2.31, 1 Rh at 2.32, 2 Rh at 2.49", "height_over_the_clean_slab's_outermost_atom_A": 0.86, "most_displaced_atom_of_the_slab": "Rh, by 0.38 Å", "adatom's_Bader_charge_e": 0.06, "adatom's_Hirshfeld_moment_muB": 0.0, "change_in_the_work_function_eV": 0.01, "adatom's_rough_share_of_the_motion_along_the_path": 0.75, "atoms_around_the_adatom_A": "Os 0.00 0.00 0.00; Rh 0.00 -2.21 -0.69; Rh 0.00 2.21 -0.71; Rh 1.37 0.02 -2.09; Rh -1.37 0.02 -2.08; Rh 2.66 -1.87 -0.83; Rh -2.67 -1.87 -0.83; Rh 2.67 1.91 -0.83; Rh -2.67 1.91 -0.83; Rh 0.00 -1.88 -3.41; Rh 0.00 1.92 -3.42"}, "saddle of the hop in another direction": {"energy_over_the_lowest_site_eV": 2.205, "place": "a short bridge, on a row", "nearest_neighbours_A": "2 Rh at 2.25", "height_over_the_clean_slab's_outermost_atom_A": 1.75, "most_displaced_atom_of_the_slab": "Rh, by 0.17 Å", "adatom's_Bader_charge_e": 0.01, "adatom's_Hirshfeld_moment_muB": 0.0, "change_in_the_work_function_eV": -0.24, "adatom's_rough_share_of_the_motion_along_the_path": 0.99, "atoms_around_the_adatom_A": "Os 0.00 0.00 0.00; Rh 1.49 0.00 -1.68; Rh -1.49 0.00 -1.68; Rh 0.00 -1.87 -2.94; Rh 0.00 1.87 -2.94; Rh 1.33 -3.78 -1.74; Rh -1.33 -3.78 -1.74; Rh 1.33 3.79 -1.74; Rh -1.33 3.79 -1.74; Rh -2.68 -1.89 -2.94; Rh 2.68 -1.89 -2.94; Rh 2.68 1.89 -2.94; Rh -2.68 1.89 -2.94; Rh 4.05 0.00 -1.75; Rh -4.05 0.00 -1.75"}, "saddle of the exchange": {"energy_over_the_lowest_site_eV": 0.659, "nearest_neighbours_A": "1 Rh at 2.31, 1 Rh at 2.38, 1 Rh at 2.44, 1 Rh at 2.61, 1 Rh at 2.67", "height_over_the_clean_slab's_outermost_atom_A": 0.77, "most_displaced_atom_of_the_slab": "Rh, by 0.85 Å", "adatom's_Bader_charge_e": 0.09, "adatom's_Hirshfeld_moment_muB": 0.0, "change_in_the_work_function_eV": 0.09, "adatom's_rough_share_of_the_motion_along_the_path": 0.22, "atoms_around_the_adatom_A": "Os 0.00 0.00 0.00; Rh -0.58 -2.21 -0.30; Rh 0.97 0.40 -2.13; Rh -0.44 2.30 -0.70; Rh -1.75 0.33 -1.90; Rh 2.13 -1.44 -0.73; Rh 2.22 2.21 -0.74; Rh -3.14 -1.58 -0.75; Rh -0.44 -1.53 -3.30; Rh -3.13 2.27 -0.74; Rh 0.90 -3.42 -2.00; Rh -0.44 2.28 -3.35; Rh 3.60 0.37 -1.97"}, "end of the exchange": {"nearest_neighbours_A": "1 Rh at 2.42, 1 Rh at 2.54, 1 Rh at 2.55, 2 Rh at 2.57, 1 Rh at 2.59, 1 Rh at 2.62, 1 Rh at 2.68", "height_over_the_clean_slab's_outermost_atom_A": -0.04, "most_displaced_atom_of_the_slab": "Rh, by 2.44 Å, with its neighbours 1 Os at 2.42, 1 Rh at 2.54, 1 Rh at 2.55, 1 Rh at 2.70, 1 Rh at 2.82 Å", "place": "in the place of the atom that it pushed out", "adatom's_Bader_charge_e": 0.16, "adatom's_Hirshfeld_moment_muB": 0.0, "change_in_the_work_function_eV": -0.06, "atoms_around_the_adatom_A": "Os 0.00 0.00 0.00; Rh -1.05 -1.75 1.31; Rh 1.34 -1.83 -1.15; Rh 0.00 0.07 -2.55; Rh -1.34 -1.83 -1.21; Rh -1.32 1.91 -1.10; Rh 1.32 1.93 -1.11; Rh 2.62 0.04 0.07; Rh -2.68 0.03 0.09; Rh 2.68 0.06 -2.52; Rh -2.69 0.06 -2.54; Rh 0.00 -3.72 0.09; Rh 0.00 3.86 0.06"}}, "clean_surface": {"work_function_eV": {"PBEsol": 4.78, "r²SCAN+rVV10": 4.71, "RPBE": 4.5}, "top_layer's_d_band_centre_from_the_Fermi_level_eV": {"PBEsol": {"Rh": -1.75}}, "largest_Hirshfeld_moment_of_an_atom_muB": {"PBEsol": 0.0, "r²SCAN+rVV10": 0.97, "RPBE": 0.0}}, "free_atom": {"moment_muB": {"PBEsol": 4.0, "r²SCAN+rVV10": 4.0, "RPBE": 4.0}}, "notes_on_the_results": {"doubts": ["The methods give the adatom unlike spins at its lowest site, with 0.0 μB in PBEsol, 1.5 μB in r²SCAN+rVV10 and 0.0 μB in RPBE.", "The clean slab is magnetic in r²SCAN+rVV10 (up to 0.97 μB on an atom), but not in PBEsol and RPBE. That magnetism may be an error of the functional, which its values then carry."]}, "run_times": ["r²SCAN+rVV10 relaxation of a bulk metal in the DFT code (1 atoms): 9 s on 8 vCPUs (AMD EPYC).", "r²SCAN+rVV10 relaxation of a clean slab (84 atoms): 2,043 s on 16 vCPUs (AMD EPYC).", "PBEsol relaxation of a bulk metal in the DFT code (1 atoms): 8 s on 8 vCPUs (AMD EPYC).", "PBEsol relaxation of a clean slab, 2 runs (84 atoms): 88 to 456 s each on 16 vCPUs (AMD EPYC).", "search for sites and paths on the learned potential PET-MAD-S v1.6.0 (85 atoms): 124 s on 8 vCPUs (Intel Xeon).", "PBEsol single points that steer the search in the DFT code, 4 runs (85 atoms): 14 to 23 s each on one H100.", "search for sites and paths on the learned potential PET-MAD-S v1.6.0, corrected to the DFT points so far, 2 runs (85 atoms): 317 to 383 s each on 8 vCPUs (AMD EPYC, Intel Xeon).", "PBEsol points that settle a minimum, and its search for lower states, in the DFT code, 2 runs (85 atoms): 42 to 44 s each on one H100.", "PBEsol points that settle a saddle, and its search for lower states, in the DFT code, 3 runs (85 atoms): 66 to 70 s each on one H100.", "PBEsol single point of a clean slab, with the search for lower states, in the DFT code (84 atoms): 378 s on 16 vCPUs (AMD EPYC).", "PBEsol states of a free atom in the DFT code (1 atoms): 23 s on 8 vCPUs (AMD EPYC).", "PBEsol single points for the adatom's vibrations in the DFT code, 3 runs (85 atoms): 23 to 38 s each on one H100.", "r²SCAN+rVV10 single point of a clean slab, with the search for lower states, in the DFT code (84 atoms): 1,263 s on 16 vCPUs (Intel Xeon).", "r²SCAN+rVV10 states of a free atom in the DFT code (1 atoms): 363 s on 8 vCPUs (AMD EPYC).", "r²SCAN+rVV10 points that settle a minimum, and its search for lower states, in the DFT code (85 atoms): 73 s on one H100.", "r²SCAN+rVV10 points that settle a saddle, and its search for lower states, in the DFT code, 3 runs (85 atoms): 110 to 124 s each on one H100.", "RPBE relaxation of a bulk metal in the DFT code (1 atoms): 8 s on 8 vCPUs (AMD EPYC).", "RPBE relaxation of a clean slab, 2 runs (84 atoms): 84 to 387 s each on 16 vCPUs (AMD EPYC).", "RPBE single point of a clean slab, with the search for lower states, in the DFT code (84 atoms): 395 s on 16 vCPUs (AMD EPYC).", "RPBE states of a free atom in the DFT code (1 atoms): 55 s on 8 vCPUs (AMD EPYC).", "RPBE points that settle a minimum, and its search for lower states, in the DFT code (85 atoms): 55 s on one H100.", "RPBE points that settle a saddle, and its search for lower states, in the DFT code, 3 runs (85 atoms): 61 to 66 s each on one H100."]}